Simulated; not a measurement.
{"formula": "Cr3C2", "space_group": "Pnma", "property": "relaxed structure and ground state", "method": {"name": "optB86b-vdW", "program": "VASP 6.6.1", "in_general": "The crystal is relaxed with density functional theory in VASP, a plane-wave PAW code, using optB86b-vdW, a nonlocal van der Waals functional, with spin. DFT starts from a learned potential's guess (PET-MAD or PET-OMat) where that lies near the starting structure, and from the starting structure too where the guess goes far. A few collinear magnetic orders are tried wherever a moment survives, and the relaxation keeps the starting symmetry unless such an order lowers it. All this is at 0 K, for perfectly ordered crystals, without zero-point energy, spin–orbit coupling or a Hubbard U. VASP gives the energies, forces and stresses, and our own optimiser moves the atoms and the cell, with the stress corrected for the finite cutoff."}, "structure": {"cell": {"a": 5.454, "b": 2.78, "c": 11.405}, "sites": [["Cr", "4c", 0.0138, 0.25, 0.097], ["Cr", "4c", 0.1871, 0.25, 0.7263], ["Cr", "4c", 0.3679, 0.25, 0.9315], ["C", "4c", 0.0964, 0.25, 0.2971], ["C", "4c", 0.2394, 0.25, 0.5484]], "relaxed_in": "optB86b-vdW", "starting_structure": "a measured one from the Crystallography Open Database", "before_relaxation": {"space_group": "Pnma", "cell": {"a": 5.533, "b": 2.829, "c": 11.472}, "sites": [["Cr", "4c", 0.0163, 0.25, 0.0983], ["Cr", "4c", 0.1808, 0.25, 0.7265], ["Cr", "4c", 0.3691, 0.25, 0.9313], ["C", "4c", 0.0993, 0.25, 0.2939], ["C", "4c", 0.2404, 0.25, 0.5469]]}}, "values": {"volume_Å3_per_atom": 8.65, "density_g_per_cm3": 6.91, "formation_energy_eV_per_atom": -0.187, "band_gap_eV": 0.0, "magnetic_order": "none"}, "measured": ["Measured at an unlisted temperature: a = 5.533 Å, b = 2.829 Å and c = 11.472 Å (Acta Chemica Scandinavica, 1969; COD 9009906). The relaxed volume is 3.7% smaller. In the measured cell, the relaxed fractional coordinates put every atom within 0.04 Å of its measured place."], "notes_on_the_results": {"notes": ["Relaxed Cr₃C₂: space group Pnma, 20 atoms in the primitive cell, 8.65 Å³ per atom, 6.91 g/cm³", "Neighbours: Cr1 has 5 C at 2.01 to 2.58 Å and 11 Cr at 2.52 to 2.78 Å. Cr2 has 5 C (2 at 1.99, 1 at 2.05 and 2 at 2.10 Å) and 10 Cr at 2.50 to 2.78 Å. Cr3 has 5 C (2 at 2.01, 1 at 2.04 and 2 at 2.08 Å) and 9 Cr at 2.50 to 2.78 Å. C1 has 8 Cr at 1.99 to 2.58 Å. C2 has 7 Cr at 2.01 to 2.23 Å.", "Formation energy: −0.187 eV per atom, from antiferromagnetic bcc Cr (space group Im-3m) and graphite (space group P6_3/mmc).", "Magnetism: no moments. No lower state came from starting with parallel or opposed spins.", "Band gap (optB86b-vdW): none, so it is a metal. The density of states at the Fermi level, averaged over about 0.1 eV, is 0.76 per eV per atom."]}, "run_times": {"this_calculation": ["VASP, optB86b-vdW single point, 32 runs: from 1.7 min (20 atoms, 30 k-points, spin-polarised, light settings) to 71 min (40 atoms, 80 k-points, spin-polarised, light settings) on 32 vCPUs, summing to 5.1 h.", "The learned potential PET-OMat, finite-difference Hessian to precondition DFT's relaxation, 4 runs (20 atoms): 8 to 10 s each on 4 vCPUs (Intel Xeon), summing to 37 s.", "VASP, optB86b-vdW relaxation, 4 runs (20 atoms): from 8.5 min (112 k-points, 5 steps) to 44 min (96 k-points, spin-polarised, 10 steps) on 32 vCPUs, summing to 1.8 h.", "VASP, optB86b-vdW single point with band energies (20 atoms, 252 k-points, bands at 150 k-points): 11 min on 32 vCPUs (Intel Xeon).", "Together these used 225 vCPU-hours."]}}